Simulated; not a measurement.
{"material": "amorphous SiO₂/largely crystalline HfO₂ with an oxide layer of 75% In and 25% Ge", "family": "dipole layers between amorphous silica and largely crystalline hafnia", "design": {"dopant": "Ge", "codopant": "In", "share": 75}, "added_cations_1e14_per_cm2": {"Ge": 1.81, "In": 5.44}, "method": "Learned potentials made this structure. NEP89 quenched the two films, and PET-MAD relaxed them, and then, with every mass set to 25 u, melted the middle of the stack at 5000 K, held it at 3200 K for 4.5 ps, cooled it to 1400 K in 9 ps and then to 100 K, and relaxed it. r²SCAN at 500 eV (PAW, Γ point, dipole correction) then relaxed it for up to 12 steps, towards 0.12 eV/Å. Atoms tagged 0 stayed where the potentials put them, and those tagged 2 moved as one body. The undoped stacks' and crystalline oxides' values were calculated beforehand in the DFT code, with the same PAW files. A threshold shift is the vacuum step of a blank, which is the same stack with a layer of HfO₂, less this stack's.", "check_against_measurements": "This method missed its check: for six elements, differences between mean shifts were 0.32 V off, where 0.25 was allowed and predicting no change gives 0.44. That supports a large change's direction, and not its size. The other quantities are unchecked. No measured shift was compared for Ge. No measured shift was compared for In.", "limits": "There is no silicon channel, gate metal or fixed charge, and the layer was put at the interface by hand. The potentials have no explicit long-range electrostatics. PET-MAD's energies favour large dipoles more than r²SCAN's do, so it probably exaggerates differences between layers. The slab's free faces can set its gap. The melt's height is fixed by an assumed volume for each oxide, which the added thickness mostly repeats.", "note": "This is one small glass. Its step scatters from glass to glass by 0.6 to 1.2 V, depending on the layer, so only the mean of many is a prediction. A state's shares are as the DFT code divides it among the atoms, and another division would give other shares.", "zero_of_the_shifts": "The blank only adds HfO₂ to HfO₂, which should shift nothing, yet its vacuum step lies 0.26 ± 0.05 V from that of the stack with no layer, for an unknown cause. So the zero of these shifts is unsure by about that much, and those from the blank were mostly more negative than the measured ones. This layer's mean shift is negative from the blank and positive from the stack with no layer, so the calculation doesn't show which way it moves a threshold.", "threshold_shift_of_all_cells_V": {"mean": -0.143, "standard_error": 0.076, "cells": 127, "mean_from_the_stack_with_no_layer": 0.118}, "r2SCAN": {"vacuum_step_hafnia_less_silica_eV": -1.747, "slab_gap_eV": 3.482, "highest_filled_state_shares": {"Si": 0.02, "O": 0.96, "Hf": 0.0, "In": 0.02, "Ge": 0.0}, "lowest_empty_state_shares": {"Si": 0.03, "O": 0.57, "Hf": 0.05, "In": 0.3, "Ge": 0.04}, "threshold_shift_V": -0.274, "largest_force_left_eV_per_angstrom": 0.423, "dopants": {"Ge": {"effective_coordination_number": 3.93, "oxygen_bond_angstrom": 1.765, "share_of_its_oxygens_on_Si": 0.25, "share_of_its_oxygens_on_Hf": 0.38}, "In": {"effective_coordination_number": 4.68, "oxygen_bond_angstrom": 2.129, "share_of_its_oxygens_on_Si": 0.41, "share_of_its_oxygens_on_Hf": 0.55}}, "Si_O_Si_bridges": 41, "oxygens_on_one_Si": 14, "O_O_bonds": 0}, "structure_from_the_learned_potentials": {"cell_angstrom": [10.5, 10.5, 29.0], "elements": "Si O O Si O O Si O O O O O O O O O O O Si Si O Si O O O O Si Si O O Si O O Si Si O Si O Si Si O O O O Si Si O O O O O O O Si Si O O O Si Si Si O O Si O O O Si O O O Si O Hf Hf O Hf O O O Hf O O Hf O O O O O O Hf Hf Hf O O O O Hf O Hf Hf O O Hf Hf O O Hf O Hf Hf O Hf O Hf O Hf O O O O O Hf O O Hf O O O Hf O O O O O O O O O O O Hf O Hf O O O In O O O In In O O O O In Ge Ge O O O In In", "tags": "110110010111001001101111011001000100010100000111100100100011011010001010111222122112212221121211222211121221122221121111221122121121211221221112111111111111111111111", "positions_angstrom": [[2.624, 8.861, 12.621], [3.219, 6.698, 9.809], [6.627, 9.704, 5.421], [0.984, 0.64, 11.16], [8.234, 6.446, 12.042], [6.718, 4.893, 7.615], [4.509, 2.993, 8.328], [5.872, 2.95, 9.208], [7.6, 8.615, 7.713], [9.99, 0.987, 11.751], [5.79, 5.454, 11.618], [6.445, 9.384, 10.325], [5.556, 5.339, 5.278], [1.045, 4.351, 5.938], [4.05, 10.005, 9.974], [8.348, 3.036, 8.278], [1.243, 9.675, 5.552], [7.722, 4.661, 10.117], [9.474, 2.539, 12.03], [0.204, 8.68, 6.328], [2.052, 7.429, 12.016], [5.127, 9.841, 11.199], [1.934, 10.295, 12.187], [0.558, 7.323, 9.974], [4.457, 6.346, 7.397], [0.394, 0.094, 16.032], [1.807, 6.534, 10.636], [7.862, 9.688, 6.498], [9.864, 2.401, 6.241], [1.479, 4.898, 10.502], [4.021, 10.445, 8.438], [7.293, 3.114, 5.83], [2.915, 6.08, 5.305], [0.911, 3.41, 9.964], [3.371, 5.82, 8.46], [4.822, 3.277, 6.748], [7.117, 3.914, 8.859], [5.585, 0.605, 12.083], [1.555, 5.878, 6.194], [7.166, 5.942, 10.936], [3.652, 4.265, 8.877], [3.831, 10.454, 5.317], [1.917, 5.953, 7.775], [3.85, 1.557, 8.527], [6.113, 4.17, 6.276], [6.461, 1.872, 16.326], [6.974, 7.014, 9.728], [10.338, 2.9, 13.364], [4.234, 8.91, 12.256], [1.891, 1.73, 6.17], [5.171, 9.845, 7.456], [1.635, 2.054, 10.61], [8.015, 0.734, 6.986], [0.844, 2.901, 6.675], [8.642, 9.705, 14.89], [9.223, 9.119, 5.82], [2.683, 10.059, 7.602], [0.941, 3.118, 8.288], [0.001, 8.757, 9.489], [7.451, 8.504, 9.372], [2.395, 0.167, 6.115], [5.951, 0.454, 15.681], [8.271, 9.598, 16.498], [8.362, 2.306, 6.807], [0.776, 10.056, 10.007], [4.749, 7.971, 5.398], [0.517, 7.113, 5.937], [4.431, 6.442, 5.783], [8.944, 8.846, 9.897], [0.293, 8.938, 7.935], [9.947, 3.359, 10.699], [5.069, 9.499, 5.857], [2.225, 6.987, 19.279], [6.498, 1.924, 19.575], [9.359, 0.294, 17.921], [3.807, 9.056, 21.903], [4.925, 7.307, 22.192], [6.29, 0.304, 23.664], [7.83, 0.256, 19.294], [3.806, 5.561, 21.903], [4.922, 0.306, 22.189], [10.376, 2.05, 17.951], [7.078, 4.963, 17.488], [7.588, 9.05, 23.292], [3.807, 2.058, 21.901], [10.341, 7.274, 20.173], [9.058, 5.553, 21.904], [6.334, 2.05, 21.706], [8.732, 0.3, 23.714], [2.036, 2.449, 15.303], [1.042, 8.855, 19.558], [2.34, 9.054, 23.296], [6.498, 5.427, 19.453], [3.483, 3.808, 23.716], [2.138, 5.238, 14.685], [5.116, 3.658, 19.967], [8.732, 3.799, 23.713], [4.922, 3.809, 22.189], [8.737, 7.302, 23.72], [7.585, 2.05, 23.29], [3.851, 7.791, 18.404], [7.533, 7.244, 19.212], [2.696, 9.361, 18.618], [2.337, 2.057, 23.291], [5.905, 8.941, 16.065], [1.041, 3.807, 23.665], [9.059, 9.05, 21.903], [5.598, 5.746, 16.344], [6.265, 5.679, 14.473], [10.176, 7.302, 22.195], [10.172, 3.802, 22.19], [1.088, 9.045, 21.712], [7.587, 5.551, 23.292], [0.206, 0.32, 19.876], [6.578, 9.072, 19.68], [3.489, 7.309, 23.722], [1.149, 2.195, 19.519], [9.995, 3.754, 15.957], [4.131, 4.152, 16.275], [5.382, 0.305, 20.136], [6.336, 9.048, 21.708], [6.295, 7.302, 23.666], [3.871, 3.533, 18.287], [4.755, 5.653, 18.341], [6.291, 3.805, 23.664], [2.337, 5.557, 23.295], [5.079, 7.56, 20.052], [1.084, 2.05, 21.708], [7.671, 3.649, 19.545], [0.119, 2.102, 15.123], [6.335, 5.552, 21.707], [6.94, 7.337, 16.461], [1.085, 5.551, 21.71], [10.447, 3.773, 20.124], [9.994, 8.925, 18.259], [3.483, 0.308, 23.714], [9.056, 2.049, 21.9], [6.518, 2.78, 14.971], [1.046, 7.301, 23.671], [1.041, 0.306, 23.665], [5.536, 9.202, 17.989], [0.815, 5.571, 19.574], [1.066, 7.68, 16.419], [10.173, 0.301, 22.19], [8.72, 0.765, 14.456], [2.335, 8.893, 14.247], [2.971, 1.891, 18.916], [5.9, 4.135, 13.129], [9.908, 8.847, 14.34], [5.558, 2.25, 17.682], [7.285, 8.964, 14.26], [8.85, 7.323, 17.433], [7.939, 6.882, 13.957], [4.412, 7.526, 16.369], [9.176, 6.479, 15.497], [7.935, 1.823, 17.089], [2.047, 4.222, 18.676], [8.906, 3.758, 17.743], [3.063, 3.784, 14.817], [0.929, 9.004, 15.316], [4.061, 3.369, 13.479], [10.061, 5.616, 17.953], [7.86, 2.689, 12.354], [6.889, 1.182, 13.473], [0.524, 5.674, 15.797]]}, "structure_after_r2SCAN": {"cell_angstrom": [10.5, 10.5, 29.0], "elements": "Si O O Si O O Si O O O O O O O O O O O Si Si O Si O O O O Si Si O O Si O O Si Si O Si O Si Si O O O O Si Si O O O O O O O Si Si O O O Si Si Si O O Si O O O Si O O O Si O Hf Hf O Hf O O O Hf O O Hf O O O O O O Hf Hf Hf O O O O Hf O Hf Hf O O Hf Hf O O Hf O Hf Hf O Hf O Hf O Hf O O O O O Hf O O Hf O O O Hf O O O O O O O O O O O Hf O Hf O O O In O O O In In O O O O In Ge Ge O O O In In", "tags": "110110010111001001101111011001000100010100000111100100100011011010001010111222122112212221121211222211121221122221121111221122121121211221221112111111111111111111111", "positions_angstrom": [[2.742, 8.758, 12.55], [3.206, 6.682, 9.812], [6.627, 9.704, 5.421], [1.132, 0.529, 11.116], [8.739, 6.242, 11.92], [6.718, 4.893, 7.615], [4.509, 2.993, 8.328], [5.865, 2.957, 9.216], [7.6, 8.615, 7.713], [10.076, 0.803, 11.554], [6.078, 5.8, 11.675], [6.457, 9.072, 10.256], [5.556, 5.339, 5.278], [1.045, 4.351, 5.938], [4.17, 10.058, 9.978], [8.348, 3.036, 8.278], [1.243, 9.675, 5.552], [7.661, 4.47, 10.25], [9.614, 2.335, 11.958], [0.204, 8.68, 6.328], [2.023, 7.382, 11.976], [5.256, 9.696, 11.154], [1.999, 10.247, 12.287], [0.521, 7.231, 9.926], [4.457, 6.346, 7.397], [0.826, -0.464, 15.922], [1.784, 6.481, 10.61], [7.862, 9.688, 6.498], [9.864, 2.401, 6.241], [1.498, 4.838, 10.505], [4.021, 10.445, 8.438], [7.293, 3.114, 5.83], [2.915, 6.08, 5.305], [0.964, 3.347, 9.95], [3.371, 5.82, 8.46], [4.822, 3.277, 6.748], [7.117, 3.914, 8.859], [5.906, 0.313, 12.094], [1.555, 5.878, 6.194], [7.507, 5.971, 10.917], [3.652, 4.265, 8.877], [3.831, 10.454, 5.317], [1.917, 5.953, 7.775], [3.85, 1.557, 8.527], [6.113, 4.17, 6.276], [7.058, 1.15, 16.394], [7.54, 6.876, 9.592], [10.571, 2.581, 13.247], [4.3, 8.759, 12.103], [1.891, 1.73, 6.17], [5.171, 9.845, 7.456], [1.718, 1.981, 10.578], [8.015, 0.734, 6.986], [0.844, 2.901, 6.675], [9.058, 9.193, 14.727], [9.223, 9.119, 5.82], [2.683, 10.059, 7.602], [0.941, 3.118, 8.288], [0.091, 8.725, 9.489], [7.631, 8.462, 9.336], [2.395, 0.167, 6.115], [6.515, -0.18, 15.598], [8.803, 8.984, 16.356], [8.362, 2.306, 6.807], [1.087, 9.864, 10.026], [4.749, 7.971, 5.398], [0.517, 7.113, 5.937], [4.431, 6.442, 5.783], [9.054, 9.02, 9.889], [0.293, 8.938, 7.935], [10.003, 3.255, 10.675], [5.069, 9.499, 5.857], [2.935, 6.225, 19.124], [7.267, 1.159, 19.446], [10.024, -0.428, 17.783], [4.541, 8.311, 21.757], [5.658, 6.563, 22.046], [7.024, -0.44, 23.518], [8.551, -0.549, 19.249], [4.54, 4.816, 21.757], [5.656, -0.438, 22.043], [10.959, 1.349, 17.953], [7.832, 4.268, 17.354], [8.322, 8.305, 23.146], [4.541, 1.314, 21.755], [11.043, 6.55, 20.016], [9.792, 4.809, 21.757], [7.068, 1.306, 21.559], [9.466, -0.444, 23.568], [2.615, 1.76, 14.776], [1.74, 8.116, 19.372], [3.073, 8.31, 23.15], [7.154, 4.704, 19.313], [4.217, 3.064, 23.569], [2.815, 4.551, 14.484], [5.781, 2.979, 19.858], [9.466, 3.054, 23.567], [5.656, 3.064, 22.043], [9.471, 6.558, 23.574], [8.318, 1.305, 23.144], [4.563, 7.002, 18.222], [8.227, 6.519, 19.033], [3.37, 8.565, 18.371], [3.071, 1.312, 23.145], [6.505, 8.217, 15.916], [1.775, 3.062, 23.519], [9.793, 8.305, 21.757], [6.355, 4.895, 16.117], [6.965, 4.963, 14.233], [10.91, 6.557, 22.049], [10.906, 3.057, 22.044], [1.822, 8.3, 21.566], [8.321, 4.806, 23.146], [0.945, -0.448, 19.743], [7.272, 8.329, 19.532], [4.222, 6.564, 23.576], [1.832, 1.467, 19.405], [10.738, 2.964, 15.878], [4.695, 3.384, 16.14], [6.093, -0.435, 19.992], [7.069, 8.304, 21.562], [7.029, 6.558, 23.52], [4.533, 2.8, 18.183], [5.48, 4.9, 18.12], [7.025, 3.06, 23.518], [3.07, 4.812, 23.149], [5.789, 6.76, 19.904], [1.818, 1.306, 21.561], [8.339, 2.951, 19.443], [0.675, 1.47, 14.77], [7.069, 4.807, 21.561], [7.606, 6.605, 16.216], [1.819, 4.806, 21.564], [11.123, 3.064, 19.996], [10.678, 8.194, 18.053], [4.217, -0.437, 23.568], [9.79, 1.305, 21.754], [7.11, 2.279, 15.257], [1.779, 6.557, 23.524], [1.775, -0.438, 23.519], [6.208, 8.425, 17.852], [1.503, 4.844, 19.428], [1.625, 7.018, 16.156], [10.907, -0.444, 22.044], [9.112, 0.253, 14.284], [2.7, 8.674, 14.173], [3.627, 1.142, 18.76], [6.324, 3.965, 12.519], [10.332, 8.3, 14.209], [6.134, 1.472, 17.71], [7.749, 8.362, 14.138], [9.502, 6.566, 17.265], [8.572, 6.326, 13.894], [5.092, 6.741, 16.187], [9.84, 5.713, 15.322], [8.488, 1.069, 17.227], [2.711, 3.468, 18.565], [9.612, 3.044, 17.666], [3.745, 3.088, 14.604], [1.332, 8.43, 15.224], [4.913, 2.759, 13.347], [10.788, 4.899, 17.773], [8.015, 2.484, 12.348], [7.097, 0.974, 13.57], [1.192, 4.953, 15.605]]}, "run_times": ["melt and quench of 2 cells with the learned potential PET-MAD, 64 runs (165 atoms): 2,403 to 6,592 s each on 4 vCPUs (AMD EPYC, Intel Xeon).", "r²SCAN relaxation, 128 runs (165 atoms): 144 to 1,420 s each on 16 vCPUs (AMD EPYC, Intel Xeon).", "HSE06 single point, 4 runs (165 atoms): 436 to 690 s each on 16 vCPUs (AMD EPYC, Intel Xeon)."]}